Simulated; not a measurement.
{"formula": "NbFeNi2", "space_group": "P4/mmm", "property": "magnetic ground state among collinear orders", "method": {"name": "r²SCAN", "program": "dft", "known_error": "On metals of V to Ni other than oxides and halides in our tests, it told rightly whether a magnet has a net moment or is an antiferromagnet in 82 of 96, made strong magnets' net moments 14% too large on average, and gave moments to 13 of 22 that have no magnetic order. Its competing phases and elements may have used any of our builds. Put on one zero, their energies agreed within 0.13 meV per atom in nine of ten, but about one magnetic run in fifty ended in another state."}, "notes": ["The moments are spins alone, and a site's is that within a sphere whose radius is about 0.4 of its atom's shortest bond.", "Moments that are too large can reverse the polarisation's sign, as they do in iron.", "r²SCAN puts the magnetic metals Cr, Fe and Co too low in energy beside many of their compounds, so one that has been made can seem unstable, most of all where that element is among its competing phases.", "In our tests r²SCAN made most magnetic metals' net moments too large, a few by over half. A weak moment can be several times too large, and even a large one may not be real."], "caution": "Some of these results are doubtful; see the notes after them.", "structure": {"cell": {"a": 3.65, "c": 3.698}, "sites": [["Nb", "1a", 0, 0, 0], ["Fe", "1c", 0.5, 0.5, 0], ["Ni", "2e", 0, 0.5, 0.5]], "relaxed_in": "r²SCAN", "starting_structure": "a calculated one from the Alexandria database"}, "values": {"magnetic_order": "ferrimagnetic", "kind_of_order_is_decided_in_this_method": true, "net_moment_μB_per_formula_unit": 0.91, "magnetisation_T": 0.21, "site_moments_μB": {"Nb": -0.5, "Fe": 2.1, "Ni": -0.19}, "spin_polarisation_at_fermi_level_percent": -88, "list_of_orders": [{"order": "parallel spins", "energy_meV_per_magnetic_atom": 0}, {"order": "spins opposed in none of the Fe–Fe pairs at 3.65 Å and all at 3.69 Å", "energy_meV_per_magnetic_atom": 11.6}, {"order": "spins opposed in 1/4 of the Fe–Fe pairs at 3.65 Å and none at 3.69 Å", "energy_meV_per_magnetic_atom": 60}, {"order": "spins opposed in half of the Fe–Fe pairs at 3.65 Å and none at 3.69 Å", "energy_meV_per_magnetic_atom": 90}, {"order": "spins opposed in all of the Fe–Fe pairs at 3.65 Å and none at 3.69 Å", "energy_meV_per_magnetic_atom": 113}]}, "ground_state": {"method": "r²SCAN", "program": "dft", "energy_above_hull_meV_per_atom": 119}, "notes_on_the_results": {"notes": ["By their coarse meshes of k-points, the list's energies can be several meV off.", "The polarisation is averaged over about 0.1 eV, and is negative since it favours the minority spin.", "This is the lowest state found from 13 collinear starts. The list's distances and energies, per Fe, are from rougher runs with fewer k-points, on the structure relaxed from parallel spins. With the two compared states relaxed and with the full k-points, the best other state whose large spins aren't parallel lies 11.2 meV per Fe higher. The list leaves out further states, from +97 up."]}}